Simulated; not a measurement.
{"formula": "CsF", "space_group": "Fm-3m", "property": "an insulator's quasiparticle gap, as photoemission measures it", "method": {"name": "G₀W₀, starting from the crystal as relaxed in r²SCAN", "program": "dft", "settings": {"start": "PBE"}, "as_run": ["G₀W₀ from PBE, by the DFT code, on the structure that r²SCAN relaxed in the DFT code, with the screening's full dependence on frequency and without spin–orbit coupling or phonons."], "by_quantity": ["band gap, least direct gap: G₀W₀ from PBE"], "in_general": "One step of many-body perturbation theory corrects a starting functional's band edges for screened exchange and correlation. Excitons, phonons and spin–orbit coupling, which usually lower absorption edges, are left out. Started from r²SCAN it averaged 0.1 eV above 24 simple solids' measured gaps, and started from HSE06 0.3, scattering by 0.2. From r²SCAN, shallow filled d levels left gaps too narrow, by 1.4 eV in CuCl and 0.5 in ZnO, probably partly because our basis is incomplete. The DFT code calculates the quasiparticle levels. Our own scripts extrapolate them in plane waves and k-points, interpolate the corrections onto the crystal's denser bands, and for heavy atoms may estimate spin–orbit coupling from its effect in r²SCAN.", "caveats": ["One step of GW depends on its start. From PBE it usually leaves gaps too narrow, most with shallow filled d levels, or where it more than doubles PBE's gap."]}, "notes": ["G₀W₀ from PBE, by the DFT code, on the structure that r²SCAN relaxed in the DFT code, with the screening's full dependence on frequency and without spin–orbit coupling or phonons."], "structure": {"cell": {"a": 6.012}, "sites": [["Cs", "4a", 0, 0, 0], ["F", "4b", 0.5, 0.5, 0.5]], "relaxed_in": "r²SCAN", "starting_structure": "a measured one from the Crystallography Open Database"}, "values": {"band_gap_by_G₀W₀_from_PBE_in_eV": 8.82, "least_direct_gap_by_G₀W₀_from_PBE_in_eV": 9.22, "excess_of_the_least_direct_gap_over_the_band_gap_by_G₀W₀_from_PBE_in_eV": 0.4}, "notes_on_the_results": {"notes": ["Band gap by G₀W₀: 8.82 eV, indirect, from X to Γ. The least direct gap is 9.22 eV, at Γ.", "In PBE, G₀W₀'s two edge states lie 5.47 eV apart. With bare exact exchange in place of PBE's exchange and correlation they would lie 16.6 eV apart, so screening takes back 7.8 eV. The quasiparticles' weights Z are 0.77 at the top and 0.88 at the bottom.", "Convergence: 128 k-points, with the screening and the empty bands cut off at 100 eV, give an unconverged 8.09 eV. Extrapolating the mesh, from 64 and 128 points, changes that by −0.01 eV. Extrapolating the basis, by runs with harder PAW files and cutoffs of up to 600 eV on a coarser mesh, changes it by +0.74 eV. The numerical error is about ±0.09 eV, mostly from the basis.", "Spin–orbit coupling changes r²SCAN's gap by under 0.02 eV."], "on_the_method": {"caveats": ["The numerical error is about ±0.09 eV, mostly from the basis."], "uncertainty_of_the_calculation": {"band gap": "0.09 eV"}}}, "run_times": {"this_calculation": ["G₀W₀@PBE quasiparticle energies with their ground state, 6 runs (2 atoms): from 1 s (2×2×2 k-mesh, 131 bands, 100 eV screening cutoff) to 3.5 min (2×2×2 k-mesh, 1,821 bands, 600 eV screening cutoff) on 4 vCPUs (AMD EPYC), summing to 4.5 min.", "r²SCAN+SOC single point with band energies (2 atoms, 6×6×6 k-mesh, with a search for the band edges over many further k-points): 8 s on 4 vCPUs (Intel Xeon).", "Together these used 19 vCPU-minutes."]}}